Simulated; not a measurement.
{"formula": "La3YO6", "space_group": "R-3", "property": "dielectric response", "method": {"name": "r²SCAN perturbation theory, at 0 K", "program": "dft", "known_error": "In our tests against measurements, in r²SCAN, electronic permittivities of main-group and closed-shell compounds were typically 4% too high (65 crystals), and static ones under 20 were 4% off (85, mostly measured at room temperature)."}, "notes": ["The indices and the reflectance, at normal incidence, hold well below the gap and above the vibrations, and the polarisability is by Clausius and Mossotti's relation. A single permittivity is a mean over directions, and the single index and the reflectance follow from the mean electronic permittivity. The principal indices are listed lowest first, and the birefringence is their spread.", "Tensors have x along a and y in the plane of a and b, and a Born tensor is that of the atom at its site's listed position, with a row for each direction of the field. An element's sites are numbered in the structure's order.", "The listed frequencies are harmonic, at Γ and transverse, with each degenerate set given once. Stability away from Γ wasn't calculated.", "The remaining notes are on the crystal's structure and ground state.", "The gap in r²SCAN is typically 20 to 30% too narrow, by our tests."], "caution": "The crystal's structure or ground state is in some doubt; see the notes after the results.", "values": {"static_permittivity": 16.0, "electronic_permittivity": 3.95, "ionic_permittivity": 12.1, "refractive_index": 1.99, "principal_refractive_indices": [1.969, 1.995, 1.995], "birefringence": 0.026, "reflectance_below_the_gap": 0.109, "electronic_polarisability_Å3_per_formula_unit": 20.7, "static_permittivity_tensor": [[16.6, 0, 0], [0, 16.6, 0], [0, 0, 14.9]], "electronic_permittivity_tensor": [[3.98, 0, 0], [0, 3.98, 0], [0, 0, 3.88]], "born_charges_e": [{"site": "La", "mean": 3.95, "tensor": [[4.28, 0.12, 0.17], [0.14, 3.76, 0.1], [0.19, -0.06, 3.81]]}, {"site": "Y1", "mean": 3.8, "tensor": [[3.44, 0, 0], [0, 3.44, 0], [0, 0, 4.51]]}, {"site": "Y2", "mean": 3.77, "tensor": [[4.2, 0.14, 0], [-0.14, 4.2, 0], [0, 0, 2.92]]}, {"site": "O1", "mean": -2.63, "tensor": [[-2.88, 0.08, -0.12], [0.07, -3.01, 0.3], [-0.12, 0.27, -1.99]]}, {"site": "O2", "mean": -2.59, "tensor": [[-2.32, -0.07, -0.03], [-0.04, -2.39, 0.26], [0.03, 0.3, -3.06]]}], "infrared_active_frequencies_cm-1": [75, 87, 119, 136, 163, 195, 204, 218, 244, 267, 268, 270, 284, 301, 320, 338, 377, 392, 484, 509], "permittivity_that_each_adds": [0.03, 0.0, 0.02, 0.04, 0.2, 0.23, 1.21, 0.38, 0.74, 0.89, 5.01, 0.77, 0.85, 0.16, 0.79, 0.45, 0.03, 0.21, 0.06, 0.03], "other_optical_frequencies_cm-1": [106, 121, 128, 148, 187, 204, 235, 243, 284, 294, 310, 317, 325, 358, 405, 509, 533, 557], "highest_polar_longitudinal_frequency_cm-1": 566}, "structure": {"cell": {"a": 10.145, "c": 11.786}, "sites": [["La", "18f", 0.0384, 0.2661, 0.2089], ["Y", "3a", 0, 0, 0], ["Y", "3b", 0, 0, 0.5], ["O", "18f", 0.0273, 0.1845, 0.8776], ["O", "18f", 0.0304, 0.2122, 0.4057]], "relaxed_in": "r²SCAN", "starting_structure": "a calculated one from the Alexandria database"}, "ground_state": {"method": "r²SCAN", "program": "dft", "energy_above_hull_meV_per_atom": 4, "magnetic_order": "none"}, "notes_on_the_results": {"notes": ["Of the 12.1 that the ions add to the mean permittivity, 5.01 comes from the vibration at 268 cm⁻¹ (kinetic energy 80% O and 14% Y) and 1.21 from that at 204 cm⁻¹ (39% Y, 31% O and 30% La). The lowest vibration that adds 0.1 or more is at 163 cm⁻¹ (71% Y and 24% La), and adds 0.20. The polar vibrations' mean frequency, weighted by what each adds and taken over inverse squares, is 257 cm⁻¹. That leaves out those under 163 cm⁻¹, which together add only 0.09.", "The lowest optical vibration's kinetic energy is 77% La, 12% Y and 11% O, and the highest one's 99% O.", "The structure's symmetry forbids piezoelectricity.", "The remaining notes are on the crystal's structure and ground state.", "Learned potentials relaxed some other structures of this formula and put them higher, and DFT didn't calculate them, so one may still be lower."]}, "run_times": {"this_property": ["r²SCAN DFPT Γ-point phonons, permittivity and Born charges with their ground state (20 atoms, 32 k-points): 8.3 min on 16 vCPUs (AMD EPYC)."]}}